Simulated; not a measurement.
{"material": "amorphous Ge₇Se₉₃", "nominal_atomic_percent": {"Ge": 7.0, "Se": 93.0}, "how_its_cells_were_made": "A learned potential (a NEP) cooled 6 melts of about 100 atoms (starting temperature 1200 K) at 0.7 K/ps, under 0.3 GPa, and another, PET-MAD, annealed them. VASP, in r²SCAN+rVV10 without spin, then relaxed each glass's atoms and volume at 0 K. The melts were cooled under a load, which was chosen to bring six trial glasses near their measured densities. So fast a quench leaves more disorder than a real glass has, and the composition may really crystallise or unmix.", "cell": "Number 3 of 6. One cell's values scatter about the glass's.", "atoms_in_the_cell": {"Ge": 7, "Se": 93}, "structure": {"method": "A learned potential's quench, last relaxed in r²SCAN+rVV10 by our DFT code.", "cubic_cell_side_angstrom": 14.663, "positions_angstrom": {"Ge": [[12.96, 11.08, 5.92], [0.68, 12.01, 8.25], [6.57, 10.34, 4.48], [12.74, 1.64, 12.04], [6.7, 4.8, 1.72], [2.48, 8.08, 0.09], [10.1, 0.93, 8.6]], "Se": [[1.04, 7.41, 7.99], [2.18, 0.51, 7.07], [9.62, 7.99, 1.48], [1.64, 11.36, 6.17], [5.43, 9.44, 12.55], [6.94, 12.51, 5.43], [14.02, 4.66, 10.56], [0.12, 8.17, 0.04], [8.55, 3.44, 4.51], [3.06, 8.8, 2.29], [0.31, 2.06, 12.8], [5.87, 0.64, 9.48], [0.69, 2.74, 10.58], [4.12, 10.86, 1.92], [12.48, 1.21, 8.43], [11.21, 0.76, 13.66], [1.95, 5.8, 4.81], [3.32, 1.51, 1.73], [5.25, 7.43, 6.14], [1.08, 0.92, 1.41], [13.12, 8.94, 10.6], [6.95, 8.16, 8.57], [5.91, 6.27, 9.46], [1.07, 2.6, 6.97], [9.66, 14.58, 3.7], [1.72, 10.57, 9.83], [9.28, 0.78, 10.86], [9.69, 12.81, 0.49], [12.57, 0.69, 0.9], [11.81, 10.69, 11.46], [13.0, 4.37, 0.94], [5.23, 6.27, 13.43], [3.06, 9.46, 12.92], [12.83, 14.6, 10.38], [14.62, 12.32, 4.8], [8.92, 4.78, 2.56], [12.65, 11.4, 13.5], [3.56, 10.19, 8.39], [6.48, 6.91, 0.66], [12.03, 2.72, 5.76], [4.47, 9.47, 5.25], [4.99, 3.0, 4.59], [11.89, 3.7, 11.21], [0.98, 13.24, 1.67], [5.53, 11.55, 11.5], [8.65, 2.66, 7.77], [14.34, 12.97, 12.91], [4.78, 13.05, 6.19], [0.6, 4.49, 1.53], [11.82, 8.01, 7.19], [7.97, 3.93, 11.89], [12.0, 2.61, 2.13], [6.55, 13.23, 12.81], [8.26, 2.74, 13.85], [12.53, 7.17, 12.08], [4.09, 2.17, 9.94], [8.34, 8.94, 5.21], [7.04, 7.02, 4.67], [10.7, 6.31, 6.08], [6.24, 2.89, 0.41], [4.47, 2.53, 12.21], [1.5, 14.12, 9.04], [11.75, 10.65, 2.8], [6.77, 1.22, 7.42], [4.97, 5.02, 3.34], [13.6, 8.77, 5.81], [4.81, 12.23, 8.38], [7.75, 1.37, 3.86], [11.6, 8.35, 2.73], [2.96, 2.03, 4.05], [14.3, 2.77, 5.09], [5.03, 14.09, 14.36], [8.36, 8.86, 10.38], [3.88, 6.95, 10.51], [8.2, 12.56, 9.15], [2.19, 5.82, 9.41], [0.3, 5.74, 6.53], [10.12, 9.12, 14.15], [0.83, 6.46, 2.87], [12.98, 11.83, 8.17], [9.73, 6.99, 10.68], [1.5, 12.35, 14.21], [11.59, 4.44, 7.28], [6.41, 10.36, 2.08], [8.43, 12.93, 2.59], [8.87, 6.04, 12.64], [3.4, 0.63, 13.16], [3.13, 5.79, 14.34], [9.42, 13.1, 11.07], [14.57, 6.5, 12.97], [8.69, 11.01, 14.07], [10.87, 11.46, 4.85], [9.74, 13.45, 7.59]]}}, "density": {"method": "The volume that VASP's r²SCAN+rVV10 gave after the learned potential's quench.", "known_error": "It was about 4% under the measured density in 32 chalcogenide glasses and films.", "g_per_cm3": 4.14}, "thermal_conductivity": {"method": "Calculated by the harmonic theory of Allen and Feldman, in r²SCAN+rVV10 without spin, by our plane-wave PAW DFT code. That relaxed the cell's atoms again at its volume, to 0.003 eV/Å, and found its force constants by perturbation theory, at 300 eV and Γ. They were interpolated to 4×4×4 wavevectors, with the long-ranged forces of the Born charges. A mode's diffusivity sums its couplings to the others by the heat flux, and we gave that sum's delta function a Gaussian's standard deviation of 0.36 meV, which is four spacings of the lower half of the modes. The modes have Bose–Einstein statistics, and the structure is frozen at every temperature. Anharmonicity, the long free paths of sound waves, any electrons' heat and a film's interfaces are left out.", "known_error": "It usually reads low, and it failed its check on changes. For about 35 chalcogenide glasses and films at room temperature, it gave a median of about 0.75 of the measured value, and 0.6 to 1.15 for eight in ten. Most bulk selenides read about 0.7, as did Ge₂Sb₂Te₅, the best-measured film, while one laboratory's films and two Te-rich glasses mostly read high. It followed the changes among bulk Ge–Ga–Se glasses, but among like tellurides it did worse than assuming none. Other temperatures are unchecked, and many such glasses soften or crystallise below 600 K.", "at_300_k_w_per_m_k": 0.127, "along_x_y_and_z_at_300_k_w_per_m_k": [0.127, 0.124, 0.13], "by_temperature_w_per_m_k": {"100 K": 0.116, "150 K": 0.122, "200 K": 0.125, "250 K": 0.126, "300 K": 0.127, "400 K": 0.127, "500 K": 0.128, "600 K": 0.128}}, "dielectric_response": {"method": "Perturbation theory in r²SCAN+rVV10 by our DFT code, on one shifted k-point, with the ions' part from the harmonic modes at Γ. One soft mode can dominate that part in a cell.", "known_error": "These weren't checked against measurements, and defect levels in a quenched cell's gap can inflate them. In 99 chalcogenide cells the electronic constant was a median 6% above that of a method in VASP, and the static one 9%.", "electronic_dielectric_constant": 6.84, "static_dielectric_constant": 8.12, "mean_born_charges_e": {"Ge": 2.31, "Se": -0.17}}, "run_times": ["r²SCAN+rVV10 relaxation, perturbation theory with a field and Allen–Feldman sums in our DFT code (100 atoms): 1,187 s on 16 vCPUs (AMD EPYC)."]}